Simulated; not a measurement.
{"material": "amorphous Si₅₆W₄₄", "nominal_atomic_percent": {"Si": 56.0, "W": 44.0}, "how_its_cells_were_made": "The learned potential PET-MAD-S 1.6 cooled 6 melts of about 100 atoms (starting temperature 2300 to 2600 K) at 25 to 28 K/ps, with its pressure corrected to DFT's, to 45% of their starting temperature, and then to 300 K in a few ps. VASP, in r²SCAN at one k-point, without spin, then relaxed each glass's atoms and volume at 0 K. So fast a quench leaves more disorder than a real glass has, and the composition may really crystallise or unmix.", "cell": "Number 6 of 6. One cell's values scatter about the glass's.", "atoms_in_the_cell": {"Si": 56, "W": 44}, "structure": {"method": "A learned potential's quench, relaxed in r²SCAN by VASP.", "cubic_cell_side_angstrom": 11.378, "positions_angstrom": {"Si": [[0.44, 4.31, 2.76], [8.02, 0.18, 3.35], [10.31, 7.43, 3.04], [10.37, 4.52, 4.69], [7.55, 4.76, 5.97], [1.84, 10.57, 4.26], [5.21, 3.78, 8.45], [5.12, 7.74, 3.71], [2.29, 1.29, 7.17], [4.05, 8.1, 7.02], [4.64, 7.24, 10.22], [9.55, 1.97, 7.76], [4.44, 10.06, 5.54], [5.04, 0.0, 3.27], [0.6, 0.38, 8.62], [3.22, 11.26, 0.82], [6.83, 8.72, 9.23], [1.81, 3.54, 0.54], [9.17, 0.83, 1.24], [10.26, 7.02, 7.96], [1.18, 7.83, 6.98], [8.93, 8.7, 6.69], [7.12, 0.92, 7.77], [5.37, 5.82, 6.02], [2.64, 8.2, 0.43], [1.01, 9.99, 10.2], [9.38, 6.77, 0.94], [0.39, 1.75, 1.99], [2.91, 3.47, 4.37], [7.06, 2.51, 3.12], [8.01, 2.96, 0.93], [1.02, 4.09, 5.92], [6.31, 0.33, 5.38], [7.41, 10.5, 11.21], [0.25, 10.88, 1.24], [10.4, 2.13, 10.09], [8.6, 10.49, 8.53], [4.62, 4.7, 0.29], [4.63, 9.74, 8.58], [11.07, 8.57, 0.34], [8.77, 9.3, 4.14], [6.4, 5.62, 9.36], [5.47, 0.75, 10.05], [4.46, 2.29, 2.78], [6.01, 5.28, 2.56], [7.16, 8.01, 0.4], [2.68, 7.0, 2.66], [0.29, 6.94, 10.08], [9.23, 5.37, 9.74], [8.16, 4.88, 3.63], [10.05, 4.46, 0.86], [5.8, 2.61, 6.54], [1.26, 1.54, 4.1], [2.79, 5.95, 6.0], [0.11, 11.3, 6.09], [6.87, 7.89, 5.27]], "W": [[6.38, 9.71, 2.09], [0.6, 6.27, 1.26], [5.48, 3.87, 4.45], [9.16, 9.62, 1.55], [6.2, 3.16, 10.61], [1.19, 1.27, 11.0], [8.92, 11.16, 5.95], [3.59, 1.09, 4.93], [4.66, 0.54, 7.42], [4.9, 7.05, 1.29], [2.21, 10.2, 6.8], [3.05, 4.65, 2.27], [0.8, 6.33, 4.41], [11.13, 8.89, 5.15], [4.09, 5.97, 8.21], [1.34, 5.59, 8.12], [2.58, 5.83, 10.77], [10.91, 9.6, 7.97], [9.95, 4.6, 7.29], [0.9, 8.88, 2.54], [10.63, 11.19, 3.56], [6.4, 0.98, 1.27], [7.67, 3.52, 8.22], [7.34, 5.44, 0.24], [7.74, 7.3, 2.85], [0.19, 4.37, 10.21], [9.66, 2.87, 2.88], [10.04, 10.8, 10.61], [3.66, 9.4, 2.45], [8.07, 1.3, 10.08], [9.09, 8.01, 10.11], [3.98, 2.18, 0.4], [2.5, 8.35, 9.23], [9.23, 6.67, 5.21], [10.68, 2.17, 5.53], [2.78, 8.25, 4.87], [7.41, 6.79, 7.44], [3.05, 3.45, 9.6], [4.95, 9.57, 11.03], [6.54, 9.71, 6.95], [0.62, 2.79, 8.07], [3.37, 3.53, 6.8], [3.12, 0.04, 9.56], [8.0, 2.26, 5.46]]}}, "density": {"method": "The volume that VASP's r²SCAN gave after the learned potential's quench.", "known_error": "Against 31 measured amorphous metals it was 3% high on average, and its root-mean-square error in a change was 9%.", "g_per_cm3": 10.9}, "resistivity": {"method": "Calculated by the Kubo–Greenwood formula, in r²SCAN without spin, by our plane-wave PAW DFT code, at 500 eV on a shifted 3×3×3 mesh. The formula's delta function is broadened to a half-width of 0.1 eV at 1/e of its height. The conductivity is averaged over the axes. The structure is VASP's relaxed one, with no thermal motion, so the temperature enters only by the Fermi function. Spin–orbit coupling, localisation beyond the cell, and a real sample's impurities, voids and surfaces are left out.", "known_error": "Our check covered only alloys that are at least half metal, which this isn't. One paper's six films of Ta, W or Mo, with over half Si and N, came out at 0.4 to 1.1 of their measured values.", "cautions": ["Some of these results are doubtful; see the notes after them."], "at_300_k_microohm_cm": 277.0, "at_other_broadenings_microohm_cm": {"0.05 eV": 320.0, "0.2 eV": 251.0, "0.4 eV": 220.0}, "notes_on_the_results": {"cautions": ["In this cell, the program found no broadening at which the conductivity is level at 300 K."]}}, "density_of_states": {"method": "Our sums over the same levels, in r²SCAN without spin, by our plane-wave PAW DFT code, each broadened by exp(−x²/s²) with s = 0.15 eV, and counting both spins.", "known_error": "It wasn't checked against measurements. A measured Sommerfeld coefficient is larger than the bare one, by the electrons' coupling to vibrations and spins.", "at_the_fermi_level_per_ev_and_atom": 0.4}, "run_times": ["r²SCAN ground state and Kubo–Greenwood sums in our DFT code (100 atoms): 130 s on 16 vCPUs (AMD EPYC)."]}